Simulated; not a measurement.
{"formula": "Ir4Zn5", "space_group": "I4/mmm", "property": "Mössbauer parameters", "of": {"nucleus": "193Ir"}, "method": {"name": "r²SCAN", "program": "dft", "known_error": "These runs use's own PAW data, which differ from the ground state's."}, "notes": ["Spin–orbit coupling is left out, which can move the gradients at and beside Ir. In our tests it moved some heavy elements' by next to nothing, and Bi's in Bi₂Se₃ by over half."], "structure": {"cell": {"a": 7.979, "c": 3.888}, "sites": [["Ir", "8i", 0.3304, 0, 0], ["Zn", "2a", 0, 0, 0], ["Zn", "8h", 0.3306, 0.3306, 0]], "relaxed_in": "r²SCAN", "starting_structure": "a calculated one from the Alexandria database"}, "values": {"sites": {"Ir": {"isomer_shift_mm_per_s": -0.67, "quadrupole_splitting_mm_per_s": 1.05, "Vzz_1e21_V_per_m2": 6.76, "asymmetry": 0.24, "Vzz_axis": "at right angles to c (along its bonds to Ir and Zn)"}}}, "ground_state": {"method": "r²SCAN", "program": "dft", "energy_above_hull_meV_per_atom": 96, "magnetic_order": "none"}, "notes_on_the_results": {"notes": ["The parameters are for atoms at rest. Velocities are for the γ ray of 73 keV. The splitting has the sign of eQVzz, for the ground level's tabulated quadrupole moment Q of +751 mb (Stone, IAEA, INDC(NDS)-0833, 2021).", "By Löwdin's projections in the DFT code, Ir's d orbitals hold 8.34 electrons, and dxy + dx²−y² − (dxz + dyz)/2 − dz² is +0.06, with z along the axis of Vzz. These counts move charge from anions to cations, so they compare only between sites with like neighbours, and to about 0.03 electron. A positive imbalance makes Vzz more positive, but uneven p orbitals, which aren't counted, often outweigh it.", "The isomer shift is against Ir metal, from the density at the nucleus by a straight line that is fitted to the measured shifts of 7 sites. So few sites make the known error itself unsure, and five of them are complex ions, which we calculated in salts of our own choice."]}, "run_times": {"this_property": ["r²SCAN single point with electric field gradients (9 atoms, 3,993 k-points): 65 s on 4 vCPUs (Intel Xeon).", "r²SCAN single point with electric field gradients on a coarser k-mesh as a check (9 atoms, 1,536 k-points): 54 s on 4 vCPUs (Intel Xeon).", "r²SCAN single point (9 atoms, 1,029 k-points): 43 s on 4 vCPUs (Intel Xeon).", "Together these used 11 vCPU-minutes."]}}